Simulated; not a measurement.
{"formula": "Ta4CuGe", "space_group": "P4/mcc", "property": "optical response and colour of a metal", "method": {"name": "r²SCAN", "program": "dft", "known_error": "In our tests on 21 metals, its reflectance near 633 nm missed the measured one by 4 percentage points in the median, but by 19 to 28 in copper, TiN and AuAl₂, and in an earlier test by 38 in VN."}, "notes": ["The spectrum is that of independent particles, without local fields or spin–orbit coupling. The free electrons' damping isn't calculated, but taken as 0.1 eV. The transitions between bands are smeared by 0.1 eV, and their lifetimes, which would smooth peaks and dips, are left out.", "A reflectance is a flat surface's at normal incidence, and the colour is that of its mirror reflection in daylight. They and ε are means over polarisations. The film is free-standing and has that mean ε, and the sunlight is AM1.5G. The sphere is far smaller than the wavelength, and a value for a range is a mean over photon energy.", "The lowest plasmon is taken as the first energy at which ε₁ rises through zero with an ε₂ under 2, or under 5 if that zero is sharp. The strongest peak of energy loss can lie far higher. Over 8 eV ε₁ often grazes zero, so the plasmon can be many eV wide, and another zero could have counted. Its energy hasn't been tested against measurement."], "structure": {"cell": {"a": 6.226, "c": 5.055}, "sites": [["Ta", "8m", 0.1508, 0.3357, 0], ["Cu", "2a", 0, 0, 0.25], ["Ge", "2c", 0.5, 0.5, 0.25]], "relaxed_in": "r²SCAN", "starting_structure": "a calculated one from the Alexandria database"}, "values": {"unscreened_plasma_energy_of_free_electrons_eV": 3.22, "least_unscreened_plasma_energy_over_polarisations_eV": 2.57, "polarisation_of_plasmon_and_onset": "along c", "lowest_plasmon_eV": 19.53, "interband_onset_eV": null, "reflectance_percent": {"450 nm": 52, "550 nm": 54, "633 nm": 53, "650 nm": 53}, "permittivity_at_633_nm": {"ε1": 7.5, "ε2": 24}, "interband_ε2": {"0.5 eV": 56, "0.75 eV": 37, "1 eV": 29, "1.25 eV": 25, "1.5 eV": 24, "2 eV": 24, "3 eV": 17, "5 eV": 11}, "colour_CIELAB": {"L*": 78, "a*": -2, "b*": 1, "C*": 2}, "sunlight_absorbed_by_an_opaque_piece_percent": 45, "daylight_through_a_10_nm_film_percent": 18, "width_of_hyperbolic_range_eV": 0.0, "absorption_of_a_small_sphere_in_water_um2_per_um3": {"400 to 700 nm": 12, "700 to 1350 nm": 4.7}, "mean_interband_ε2_from_800_to_2500_nm": 32}, "ground_state": {"method": "r²SCAN", "program": "dft", "energy_above_hull_meV_per_atom": 75, "magnetic_order": "none"}, "notes_on_the_results": {"notes": ["The free electrons' plasma energy is 3.22 eV (2.6 across c and 4.2 along c). The plasmon is given for light polarised along c, where the crystal conducts best. That polarisation's ε₁ first rises through zero at 1.23 eV, but with an ε₂ of 24 that is too damped to count as a plasmon. The lowest zero that is sharp, or has little loss, is the plasmon at 19.53 eV.", "Up to 8 eV, the mean ε₂ of the transitions between bands has a local peak of 10 at 6.8 eV. For light polarised along c, the ε₂ of the transitions between bands is already over 1 at 0.3 eV, the lowest energy that is looked at, so no onset is given. A clear window, in which it stays under 1 just above the plasmon, is looked for only where the plasmon lies under 5 eV.", "At 633 nm, depending on the polarisation, it reflects 54% across c and 49% along c, a contrast of 5 points.", "The absorption of a small sphere of it in water has no strong, clear peak between 0.5 and 5 eV, but rises to 45 μm² per μm³ by 5 eV. The sphere's plasmon needs ε₁ near −3.5 and a small ε₂.", "From 4.55 eV to 5.81 eV, ε₁ is negative for one polarisation and positive for another, and that is the widest of several such stretches. But to count as hyperbolic it has to be larger in size than ε₂ in both, and no such range is 0.05 eV wide. Within that stretch it comes nearest at 4.96 eV, where ε is −1.9 + 12i across c and 1.3 + 10i along c.", "The remaining notes are on the crystal's structure and ground state.", "The crystal lies 75 meV per atom above another structure of this formula, one built by analogy with a form of Zr₄CuGe, in space group I422."]}, "run_times": {"this_property": ["r²SCAN single point with independent-particle optics (12 atoms, 300 k-points, 150-point k-mesh for the optics, 187 bands, k·p interpolation between the k-points): 2.4 min on 4 vCPUs (Intel Xeon)."]}}